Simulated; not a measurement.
{"formula": "RbKTeO3", "space_group": "P-3", "property": "orbital make-up of the electronic states", "method": {"name": "r²SCAN, with Löwdin's projections of the states", "program": "our DFT code", "known_error": "In our tests on 61 crystals, our DFT code and VASP agreed within 0.05 eV on a centre and 1 point on a share nine times in ten, but another choice of orbitals often changes a share by 10 to 60% of itself, and typically moves a centre by 0.1 eV, or by 0.3 for an early metal's d and 0.7 for a metal's p."}, "notes": ["Our DFT code projects the states on free atoms' orbitals, made orthogonal by Löwdin's method, and our own script averages over energy, so counts and shares are approximate.", "A shell's centre is the mean energy of the middle 80% of its filled states, over all its element's atoms, and its marks are the means around their 10% and 90% points. Its count includes its share of the bonds, so a formally empty shell has one too.", "What a shell has below the lowest energy that is counted, as in the 2s bands of N, O and F, is left out, so its count can be short.", "Energies are from the valence-band top, and states are counted down to −12 eV, or −17 for Rb 4p, K 3p and Te 5s. A shell may have gaps between its marks, so its centre is a mean and needn't be a level. Weight in a distant band can pull a mark far out, and the centre too.", "The shares of the highest filled and the lowest empty state are means over any states that are degenerate with them. Those within 0.3 eV can differ, since a flatter band nearby can outweigh that state.", "The rest of the states lies in shells that aren't named, such as most elements' outer s, or in no orbital, as between the atoms. Most metals' empty p shells aren't projected on, so their neighbours' counts and shares take in part of that weight.", "These states are calculated without spin–orbit coupling, which would split Rb 4p and Te 5p.", "The remaining notes are on the crystal's structure and ground state.", "The gap in r²SCAN is typically 20 to 30% too narrow, by our tests."], "structure": {"cell": {"a": 6.367, "c": 7.277}, "sites": [["Rb", "2d", "1/3", "2/3", 0.1302], ["K", "1a", 0, 0, 0], ["K", "1b", 0, 0, 0.5], ["Te", "2d", "1/3", "2/3", 0.6469], ["O", "6g", 0.1355, 0.3723, 0.7634]], "relaxed_in": "r²SCAN", "starting_structure": "a calculated one, made by putting other elements into a structure from the Materials Project or the Crystallography Open Database and relaxing it with the learned potential PET-OMat"}, "values": {"filled_shells": {"Rb 4p": {"electrons_per_atom": 6.0, "centre_eV": -9.24, "lower_mark_eV": -9.4, "upper_mark_eV": -9.0}, "K 3p": {"electrons_per_atom": 6.0, "centre_eV": -11.48, "lower_mark_eV": -11.6, "upper_mark_eV": -11.3}, "Te 5s": {"electrons_per_atom": 1.2, "centre_eV": -7.85, "lower_mark_eV": -8.9, "upper_mark_eV": -1.2}, "Te 5p": {"electrons_per_atom": 2.1, "centre_eV": -3.48, "lower_mark_eV": -4.8, "upper_mark_eV": -1.5}, "O 2p": {"electrons_per_atom": 5.1, "centre_eV": -1.55, "lower_mark_eV": -4.2, "upper_mark_eV": -0.3}}, "shares_within_0.3_eV_of_the_valence_band_top_percent": {"O 2p": 76, "Te 5p": 9, "Te 5s": 8, "the rest": 7}, "shares_within_0.3_eV_of_the_conduction_band_bottom_percent": {"Te 5p": 45, "O 2p": 27, "the rest": 28}, "shares_of_the_highest_filled_state_percent": {"O 2p": 80, "Te 5p": 7, "Te 5s": 6, "the rest": 7}, "shares_of_the_lowest_empty_state_percent": {"Te 5p": 40, "O 2p": 25, "the rest": 35}}, "ground_state": {"method": "r²SCAN", "program": "our DFT code", "energy_above_hull_meV_per_atom": 0, "magnetic_order": "none"}, "notes_on_the_results": {"notes": ["The highest energy at which Rb 4p holds most of the states is −9.07 eV, and the next band begins 0.40 eV above that. The highest energy at which K 3p holds most of the states is −11.22 eV, and the next band begins 1.75 eV above that."]}, "run_times": {"this_property": ["Our DFT code, r²SCAN single point with density of states (12 atoms, 100 k-points, 800-point k-mesh for the density of states): 23 s on 16 vCPUs (Intel Xeon)."]}}